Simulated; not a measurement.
{"formula": "CaRhGe2", "space_group": "Immm", "property": "relaxed structure and formation energy", "method": {"name": "r²SCAN", "program": "dft", "known_error": "On alloys and other crystals with few anions or none in our tests, it missed measured formation enthalpies by 0.05 eV per atom and volumes by 1.5% on average. Its competing phases and elements may have used any of our builds. Put on one zero, their energies agreed within 0.13 meV per atom in nine of ten, but about one magnetic run in fifty ended in another state."}, "notes": ["A learned potential took the relaxation's first steps, and DFT finished it. No distortion of lower symmetry was looked for, except any that an order of spins or orbitals brings, so the crystal may be unstable against one.", "The hull is built from a list of measured and predicted phases of these elements, in the same method. Most of those were relaxed by a learned potential and then loosely by DFT, which in a few left the potential's cell as it was.", "In our tests the cohesive energies of 22 transition metals missed by 0.4 eV per atom on average, and a compound carries its elements' errors in proportion.", "The states at the Fermi level are averaged over about 0.1 eV.", "A label such as Ca1 counts that element's sites, in the structure's order.", "The formation energy is relative to fcc Ca, fcc Rh and diamond Ge."], "structure": {"cell": {"a": 4.404, "b": 8.857, "c": 15.8}, "sites": [["Ca", "4g", 0, 0.2446, 0], ["Ca", "4i", 0, 0, 0.206], ["Rh", "8l", 0, 0.2506, 0.3507], ["Ge", "4i", 0, 0, 0.4186], ["Ge", "4j", 0.5, 0, 0.0778], ["Ge", "8l", 0, 0.3488, 0.1955]], "relaxed_in": "r²SCAN", "before_relaxation": {"source": "a calculated one, made by putting other elements into a structure from the Materials Project or the Crystallography Open Database and relaxing it with the learned potential PET-OMat", "space_group": "Immm", "cell": {"a": 4.409, "b": 8.989, "c": 15.941}, "sites": [["Ca", "4g", 0, 0.2414, 0], ["Ca", "4i", 0, 0, 0.2049], ["Rh", "8l", 0, 0.2504, 0.3516], ["Ge", "4i", 0, 0, 0.4173], ["Ge", "4j", 0.5, 0, 0.0776], ["Ge", "8l", 0, 0.3482, 0.196]]}}, "values": {"formation_energy_eV_per_atom": -0.679, "energy_above_hull_meV_per_atom": 73, "cohesive_energy_eV_per_atom": 4.5, "band_gap_eV": 0.0, "states_at_fermi_level_per_eV_per_atom": 0.5, "unenhanced_sommerfeld_coefficient_mJ_per_K2_per_mol_of_atoms": 1.19, "density_g_per_cm3": 6.21, "volume_Å3_per_atom": 19.26, "magnetic_order": "none", "dimensions_of_bonding": 3, "is_polar": false, "nearest_neighbours_Å": {"Ge–Ge": 2.46, "Rh–Ge": 2.47, "Ca–Ge": 2.99}, "neighbours": {"Ca1": "10 Ge (2 at 3.22, 4 at 3.32 and 4 at 3.41 Å) and 4 Rh at 3.23 Å", "Ca2": "9 Ge at 2.99 to 3.36 Å and 6 Rh (2 at 3.19 and 4 at 3.25 Å)", "Rh": "5 Ge (1 at 2.47, 3 at 2.48 and 1 at 2.60 Å) and 5 Ca (1 at 3.19, 2 at 3.23 and 2 at 3.25 Å)", "Ge1": "2 Rh at 2.47 Å, 1 Ge at 2.57 Å and 5 Ca (1 at 3.36 and 4 at 3.41 Å) [4 more Ge at 3.15 Å]", "Ge2": "1 Ge at 2.46 Å, 2 Rh at 2.48 Å and 6 Ca (2 at 2.99 and 4 at 3.32 Å)", "Ge3": "3 Rh (2 at 2.48 and 1 at 2.60 Å), 1 Ge at 2.68 Å and 4 Ca (2 at 3.01, 1 at 3.09 and 1 at 3.22 Å) [2 more Ge at 3.15 Å]"}, "shortest_distances_of_other_pairs_Å": {"Rh–Rh": 3.87, "Ca–Ca": 3.91}, "lowest_mixture_of_other_formulas": [{"formula": "CaRh2Ge2", "space_group": "I4/mmm", "share_of_atoms": 0.625, "formation_energy_eV_per_atom": -0.867, "structure_is_from": "the Materials Project"}, {"formula": "CaGe2", "space_group": "R-3m", "share_of_atoms": 0.375, "formation_energy_eV_per_atom": -0.56, "structure_is_from": "the Materials Project"}], "energy_above_that_mixture_meV_per_atom": 73}, "notes_on_the_results": {"notes": ["Another structure of this formula, one built by analogy with a form of CaRhSn₂, in space group Cmcm, lies 15 meV per atom above the crystal.", "No lower state came from starting with parallel or opposed spins."]}, "run_times": {"relaxation_and_ground_state": ["The learned potential PET-MAD, first guess at the structure, which DFT may not use (16 atoms): 21 s on 4 vCPUs (Intel Xeon).", "r²SCAN single point, 9 runs: from 18 s (16 atoms, 120 k-points, light settings) to 91 s (32 atoms, 64 k-points, spin-polarised, light settings) on 4 vCPUs, summing to 5.8 min.", "r²SCAN single point, 2 runs (16 atoms, 120 k-points, spin-polarised, light settings): 9 to 16 s each on 16 vCPUs (Intel Xeon).", "r²SCAN relaxation, 2 runs (16 atoms): 50 s (135 k-points, 5 steps) and 71 s (288 k-points, 4 steps) on 4 vCPUs (Intel Xeon).", "r²SCAN single point with band energies (16 atoms, 135 k-points, bands at 176 k-points): 31 s on 16 vCPUs (Intel Xeon).", "Together these used 48 vCPU-minutes."]}}